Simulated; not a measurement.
{"formula": "Ge4Te3Se", "space_group": "R3m", "property": "point defect", "of": {"defect": "Te vacancy"}, "method": {"name": "r²SCAN+rVV10 supercell at one k-point, searched from several starting structures in PBEsol, corrected for its size, and set against HSE06's band edges", "program": "VASP 6.6.1, with our DFT code for the band edges and the permittivity, and pydefect 0.10.1 for the correction", "known_error": "Seven anion vacancies' levels were 0.6 eV from measured ones on average; formation energies were 0.5 eV off for Schottky and Frenkel pairs, nearly all in halides, and a like calculation of neutral oxygen vacancies was 0.8 eV off."}, "notes": ["A charge more negative than −2 would be unusual for this defect, and isn't counted. Its last electrons may be trapped on the host's atoms beside it. Whether a charge more negative than −2 is stable isn't known, since that turns on an energy that this method can't give.", "The remaining notes are on the crystal's structure and ground state.", "The ground state's two gaps alone don't show whether spin–orbit coupling has inverted the bands."], "caution": "Some of these results are doubtful; see the notes after them.", "structure": {"cell": {"a": 8.236, "c": 10.785}, "sites": [["Ge", "3a", 0, 0, 0], ["Ge", "9b", 0.1575, 0.8425, 0.3335], ["Te", "9b", 0.1664, 0.8336, 0.802], ["Se", "3a", 0, 0, 0.4559]], "relaxed_in": "r²SCAN+rVV10", "starting_structure": "an ordered model of a disordered alloy, made by putting other elements into a structure from the Materials Project or the Crystallography Open Database and relaxing it with the learned potential PET-OMat"}, "values": {"host_band_gap_eV": 0.48, "stable_charges": [0, -2], "further_charges_may_be_stable": true, "transition_levels": [{"charges": "0/-2", "above_valence_band_eV": 0.01, "below_conduction_band_eV": 0.47}], "formation_energy_with_fermi_level_at_valence_band_top_eV": {"+2": 1.53, "0": 1.16, "-2": 1.17}, "formation_energy_with_fermi_level_in_mid_gap_eV": null, "growth_for_these_energies": {"favours_the_defect": "most", "chemical_potentials_from_elements_at_0_K_eV": {"Te": -0.14}, "in_equilibrium_with": ["the phases into which the crystal would decompose, in its place", "elemental Ge", "solid GeSe from Alexandria"]}, "opposite_growth": {"chemical_potentials_from_elements_at_0_K_eV": {"Te": -0.07}, "in_equilibrium_with": ["the phases into which the crystal would decompose, in its place", "solid GeTe from Alexandria", "solid GeSe₂ from the Materials Project"], "adds_to_formation_energy_eV": 0.07}}, "ground_state": {"method": "r²SCAN+rVV10", "program": "our DFT code", "energy_above_hull_meV_per_atom": 47, "magnetic_order": "none"}, "notes_on_the_results": {"notes": ["Charges from +2 to −4 were calculated, in a supercell of 48 atoms whose images lie 10.2 Å apart. There, at one mean-value k-point, away from Γ, VASP relaxed 22 defect structures with PBEsol, and then, with r²SCAN+rVV10, the best at each charge that the defect held. A relaxation stops, often at its first step in the second functional, once it is predicted to gain under 4 meV more in the first or 8 meV in the second, and that gain is counted. One that runs out of steps may have up to 50 meV left. The size correction (after Kumagai and Oba) uses a static permittivity of 38 to 106 by axis, from our DFT code's perturbation theory with r²SCAN. That functional gives this crystal a direct gap of only 0.35 eV, so the permittivity is a rough one, from a coarse k-mesh that avoids the points of high symmetry.", "Aligned by the mean electrostatic potential, HSE06's valence-band top lies 0.07 eV below r²SCAN+rVV10's, and its conduction-band bottom 0.09 eV above r²SCAN+rVV10's, whose gap is 0.33 eV with the supercell's settings. These values leave out spin–orbit coupling, which narrows the ground state's gap by 0.06 eV. Unless it is said below, a deep level stays put while those edges move, so its depth changes by that edge's shift.", "The level (0/−2) takes more than one electron at once, but there the charge −1 lies 0.00 eV higher by a hydrogen-like estimate, so near that a negative U isn't shown. No positive state was found to be stable in the gap (though the crossing (+2/0) lies only 0.19 eV inside the valence band).", "At a charge of 0, one Ge atom nearby moves 1.8 Å towards the site, and then has 3 Ge at 2.57 to 3.03 Å and 2 Te at 2.71 to 2.77 Å. At a charge of −2, one Ge atom nearby moves 1.9 Å towards the site, and then has 4 Ge at 2.56 to 2.82 Å and 1 Te at 3.08 Å. At a charge of −4, one Ge atom nearby moves 3.0 Å, into the empty site, and then has 4 Ge at 2.51 to 2.59 Å.", "At a charge of +2 it or the atoms near it can rearrange, but the best such structure that was found misses being stable by 0.37 eV where it comes nearest: its 6 nearest Ge (at first 2.79 to 3.19 Å away) move by up to 0.3 Å outwards and 0.1 Å inwards.", "These energies put the crystal 47 meV per atom above its competing phases of other formulas, so it is taken as level with them, which narrows the chemical potentials' range or fixes them.", "The following capture's numbers are only for information, and aren't settled, since the energy of one of its two charges isn't. At a charge of −3 the defect can capture a hole from the valence-band top, which frees 0.32 eV. Its luminescence isn't settled, since with the atoms held the charge of −2 didn't stay on the defect, so these numbers are only for information. The atoms then move, by 13.4 amu^½ Å in mass-weighted distance, and give 0.20 eV to phonons, so the emission peaks at 0.12 eV. Of that relaxation, 0.03 eV is the correction for the cell's size, mostly for the ions' polarisation beyond it. The motion and its forces are only those within the cell. By the forces that set off that motion, the phonons' mean energy is 8 meV, and so the Huang–Rhys factor is 25. That makes the band 0.10 eV wide at half its height in the cold, and 0.24 eV at 300 K. The two states' parabolas cross 0.02 eV up, which is the classical barrier to capture without light. Any error in HSE06's gap passes into these energies. This capture is at the level (−2/−3), 0.32 eV above the valence-band top and 0.16 eV below the conduction-band bottom. That isn't among the levels above, since the state at a charge of −3 misses being stable by 0.15 eV where it comes nearest. In that state, with one unpaired electron and 42% of the atoms' spin on two Ge and one Te, one Ge atom nearby moves 3.1 Å, into the empty site, and then has 5 Ge at 2.56 to 3.00 Å.", "These numbers aren't settled, and are only for information. With the Fermi level at the valence-band top, the formation energy came out at 1.50 eV at a charge of −3 and 1.53 eV at −4. Counted from the valence-band top, the runs put the level (−2/−4) at 0.18 eV. In mid-gap the formation energy came out at 0.56 eV.", "At a charge of −4 it has in effect become Ge on Te's site beside a vacancy of Ge. No barrier to that change was calculated, so a plain vacancy may persist, with other levels. Only the nearest neighbours are listed, so longer bonds may be left out.", "The remaining notes are on the crystal's structure and ground state.", "In r²SCAN+rVV10, a gap as narrow as this crystal's is often half the real one, or less."]}, "run_times": {"this_property": ["Our DFT code, r²SCAN single point, 2 runs (8 atoms): 6 s (54 k-points) and 7 s (196 k-points) on 4 vCPUs (AMD EPYC).", "Our DFT code, r²SCAN single point with band energies, 4 runs (8 atoms, 108 k-points): from 9 s (bands at 28 k-points) to 20 s (bands at 101 k-points) on 4 vCPUs (AMD EPYC), summing to 49 s.", "Our DFT code, HSE06 single point with band energies (8 atoms, 80 k-points, bands at 3 k-points): 69 s on 16 vCPUs (AMD EPYC).", "Our DFT code, r²SCAN DFPT permittivity and Born charges with their ground state (8 atoms, 50 k-points): 2.4 min on 4 vCPUs (AMD EPYC).", "Our DFT code, r²SCAN DFPT Γ-point phonons with their ground state (8 atoms, 50 k-points): 22 s on 16 vCPUs (AMD EPYC).", "pydefect, finite-size charge corrections, 26 runs: 2 to 3 s each on 4 vCPUs (Intel Xeon), summing to 56 s.", "Its runs, timed or not, include those on the perfect crystal, and any on an element, but not those behind its hull of competing phases."]}}